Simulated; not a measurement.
{"formula": "MnPd5Sb", "space_group": "P4/mmm", "property": "magnetocrystalline anisotropy and orbital moments", "method": {"name": "r²SCAN with spin–orbit coupling, in the projected form, by second variation, summed by tetrahedra", "program": "dft", "known_error": "On 20 ferromagnetic metals in our tests, given their measured structures and orders, it had the measured easy direction for 16 and the anisotropy constant within a factor of two for 10, but another order can reverse its sign. r²SCAN has no unique form for spins that can tilt. On 60 random magnets with small cells, in the DFT code but with smearing, older PAW data and coarser k-meshes, the spin–orbit part in its multicollinear form, which we trust less, differed from the projected form's by a median of 21%, and had the other sign for 6. In the projected form, second variation came within 10% of self-consistent runs for 56 of the 58 of those that had both."}, "notes": ["The anisotropy is for 0 K, and includes the dipolar energy. We haven't tested the orbital moments against measurements.", "An element's sites are numbered as they come in the structure.", "The remaining notes are on the crystal's structure and ground state.", "r²SCAN can give a metal moments that are too large, or that the real one lacks, and can choose the wrong order."], "caution": "Some of these results are doubtful; see the notes after them.", "structure": {"cell": {"a": 3.999, "c": 7.294}, "sites": [["Mn", "1a", 0, 0, 0], ["Pd", "1c", 0.5, 0.5, 0], ["Pd", "4i", 0, 0.5, 0.2625], ["Sb", "1d", 0.5, 0.5, 0.5]], "relaxed_in": "r²SCAN", "starting_structure": "a calculated one from the Open Quantum Materials Database"}, "values": {"anisotropy_constant_MJ_per_m3": -0.097, "anisotropy_energy_meV_per_magnetic_atom": -0.071, "easy_plane_at_right_angles_to": "c", "direction_is_clear_of_the_k_point_error": true, "field_that_turns_it_out_of_the_plane_T": 0.53, "spin_magnetisation_T": 0.46, "orbital_moments_μB": {"spins along c": {"Mn": 0.016, "Pd1": 0.004}, "spins along a": {"Mn": 0.014, "Pd1": 0.006}}}, "ground_state": {"method": "r²SCAN", "program": "dft", "energy_above_hull_meV_per_atom": 8, "magnetic_order": "ferromagnetic"}, "notes_on_the_results": {"notes": ["Spin–orbit coupling is added to the collinear state by second variation. In r²SCAN the spin moments within atomic spheres are Mn 4.26, Pd1 0.12, Pd2 0.06 μB.", "The spins lie in the plane at right angles to c. Along c they cost 0.071 meV per magnetic atom more, so K = −0.097 MJ/m³, to within about 0.010 from the k-points and how they are summed.", "In meV per magnetic atom, the energy along a less that along c is made of −0.012 from spin–orbit coupling in second variation with smearing, −0.003 from removing the smearing and −0.056 from the dipolar fields between the atoms (without a sample's shape). Half the change in each element's spin–orbit energy is Mn +0.027, Pd −0.007, Sb −0.039. That splits what two elements cause together equally between them, and would add up to the first part if second order were exact.", "Orbital moments are means over a site's atoms, projected on orthogonalised (Löwdin) atomic orbitals, in second variation, and positive where parallel to the atom's spin.", "As a magnet it has no easy axis, and so no magnetic hardness.", "The elements' parts nearly cancel, so second variation may be far off a self-consistent result.", "The dipolar part is summed over the spin density of the run without spin–orbit coupling. It leaves out each atom's field on itself, taking an atom to be all the points that lie nearest to it.", "In its projected form, r²SCAN sees the spin density only along the direction that is being tested, so a tilt of the spins away from that direction has no exchange field.", "By the DFT code's own check, second variation's spin–orbit part may be off even in sign, through terms of higher order in the coupling or too coarse a k-mesh.", "The finest k-mesh has 3,456 points. The directions' energies are summed on it by tetrahedra, which have no smearing but converge more slowly with the k-mesh. The density, the spin and orbital moments and the elements' shares have a Gaussian smearing of 0.1 eV. The PAW data and the cutoff, of 528 eV, are the defaults of the DFT code."]}, "run_times": {"this_property": ["r²SCAN single point (7 atoms, 432 k-points, spin-polarised): 23 s on 4 vCPUs (Intel Xeon).", "NumPy and SciPy, dipolar sum over the spin density: 4 s on 4 vCPUs (Intel Xeon).", "r²SCAN single point with force-theorem magnetic anisotropy, continued from the converged state (7 atoms, 432 k-points, 3,456-point k-mesh for the non-self-consistent bands, spin-polarised): 3.0 min on 4 vCPUs (Intel Xeon).", "Together these used 14 vCPU-minutes."]}}